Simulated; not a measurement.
{"formula": "BaFe12O19", "space_group": "P6_3/mmc", "property": "relaxed structure and ground state", "method": {"name": "r²SCAN+rVV10", "program": "dft", "in_general": "The crystal is relaxed with density functional theory in a plane-wave PAW code, using r²SCAN+rVV10, with spin. That is r²SCAN, a meta-GGA functional, with the nonlocal rVV10 term for dispersion forces. DFT starts from a learned potential's guess (PET-MAD or PET-OMat) where that lies near the starting structure, and from the starting structure too where the guess goes far. A few collinear magnetic orders are tried wherever a moment survives, and the relaxation keeps the starting symmetry unless such an order lowers it. All this is at 0 K, for perfectly ordered crystals, without zero-point energy, spin–orbit coupling or a Hubbard U."}, "structure": {"cell": {"a": 5.858, "c": 23.027}, "sites": [["Ba", "2c", "1/3", "2/3", 0.25], ["Fe", "2a", 0, 0, 0], ["Fe", "2b", 0, 0, 0.25], ["Fe", "4f", "1/3", "2/3", 0.5269], ["Fe", "4f", "1/3", "2/3", 0.6904], ["Fe", "12k", 0.1687, 0.3374, 0.1083], ["O", "4e", 0, 0, 0.152], ["O", "4f", "1/3", "2/3", 0.0549], ["O", "6h", 0.8179, 0.6358, 0.25], ["O", "12k", 0.1573, 0.3146, 0.552], ["O", "12k", 0.4988, -0.0024, 0.1498]], "relaxed_in": "r²SCAN+rVV10", "starting_structure": "a measured one from the Crystallography Open Database", "before_relaxation": {"space_group": "P6_3/mmc", "cell": {"a": 5.865, "c": 23.099}, "sites": [["Ba", "2c", "1/3", "2/3", 0.25], ["Fe", "2a", 0, 0, 0], ["Fe", "2b", 0, 0, 0.25], ["Fe", "4f", "1/3", "2/3", 0.528], ["Fe", "4f", "1/3", "2/3", 0.6897], ["Fe", "12k", 0.1666, 0.3332, 0.1083], ["O", "4e", 0, 0, 0.1519], ["O", "4f", "1/3", "2/3", 0.0555], ["O", "6h", 0.812, 0.624, 0.25], ["O", "12k", 0.159, 0.318, 0.5523], ["O", "12k", 0.5, 0, 0.1493]]}}, "values": {"volume_Å3_per_atom": 10.69, "density_g_per_cm3": 5.39, "formation_energy_eV_per_atom": -1.836, "cohesive_energy_eV_per_atom": 5.44, "band_gap_eV": 0.83, "least_direct_gap_eV": 1.23, "magnetic_order": "ferrimagnetic", "net_spin_moment_μB_per_formula_unit": 20.0, "largest_atomic_spin_moment_μB": 3.81}, "measured": ["Measured at an unlisted temperature: a = 5.865 Å and c = 23.099 Å (Collomb et al., Journal of Magnetism and Magnetic Materials, 1986; COD 1008328). The relaxed volume is 0.6% smaller. In the measured cell, the relaxed fractional coordinates put every atom within 0.06 Å of its measured place."], "notes_on_the_results": {"notes": ["Relaxed BaFe₁₂O₁₉: space group P6_3/mmc, 64 atoms in the primitive cell, 10.69 Å³ per atom, 5.39 g/cm³", "Neighbours: Ba has 12 O (6 at 2.85 and 6 at 2.93 Å) [BaO₁₂ anticuboctahedron]. Fe1, Fe4 and Fe5 have 6 O at 1.93 to 2.10 Å [FeO₆ octahedron, angles 80 to 99°]. Fe2 has 5 O (3 at 1.85 and 2 at 2.26 Å) [FeO₅ trigonal bipyramid]. Fe3 has 4 O at 1.88 Å [FeO₄ tetrahedron]. O1 has 4 Fe (3 at 1.98 and 1 at 2.26 Å). O2 and O4 have 4 Fe at 1.88 to 2.10 Å. O3 has 3 Fe (1 at 1.85 and 2 at 2.06 Å) and 2 Ba at 2.93 Å. O5 has 3 Fe (2 at 1.93 and 1 at 1.94 Å) and 1 Ba at 2.85 Å. The shortest Fe–Fe distance is 2.75 Å and Ba–Fe 3.38 Å.", "Formation energy: −1.836 eV per atom, from bcc Ba (space group Im-3m), ferromagnetic bcc Fe (space group Im-3m) and O₂ molecules.", "Magnetism: ferrimagnetic, with a net moment of 20.00 μB per formula unit (μ₀M = 0.681 T). Spins are parallel out to 3.03 Å, and opposed in all of the Fe1–Fe3 pairs at 3.44 Å and in all of the Fe3–Fe5 pairs at 3.48 Å. The moments within atomic spheres, whose radii are about 0.4 of each atom's shortest bond and so grow with it, are Fe1 3.81, Fe2 3.55, Fe3 −3.54, Fe4 −3.66, Fe5 3.76, O1 0.42, O2 0.11, O3 0.05, O4 0.10, O5 0.20 μB.", "This is the lowest state found from 89 collinear starts. On the structure relaxed from parallel spins, rougher runs with fewer k-points give the states these energies in meV per Fe, by the share of pairs that are opposed: this order (none of Fe4–Fe4 at 2.76 Å, none of Fe5–Fe5 at 2.94 Å, all of Fe1–Fe3 at 3.49 Å, all of Fe4–Fe5 at 3.52 Å, all of Fe2–Fe4 at 3.70 Å and none of Fe5–Fe5 at 5.32 Å), −333; all of Fe4–Fe4 at 2.76 Å, none of Fe5–Fe5 at 2.94 Å, all of Fe1–Fe3 at 3.49 Å, all of Fe4–Fe5 at 3.52 Å, half of Fe2–Fe4 at 3.70 Å and none of Fe5–Fe5 at 5.32 Å, −311; none of Fe4–Fe4 at 2.76 Å, none of Fe5–Fe5 at 2.94 Å, all of Fe1–Fe3 at 3.49 Å, all of Fe4–Fe5 at 3.52 Å, none of Fe2–Fe4 at 3.70 Å and none of Fe5–Fe5 at 5.32 Å, −293; parallel, 0. With each relaxed and with the full k-points, this state lies 356 meV per Fe below parallel spins. The list leaves out further states, from −290 up.", "Band gap (r²SCAN+rVV10): 0.83 eV, from the top of the valence bands at a point near k = (0.07, 0, 0) in the majority spin to the bottom of the conduction bands at Γ in the other. At their nearest, the two edges' k-points lie 0.09 Å⁻¹ apart. The least direct gap within one spin is 1.23 eV, at Γ. Here k is in the reciprocal axes of the conventional cell."]}, "run_times": {"this_calculation": ["The learned potential PET-OMat, first guess at the structure, which DFT may not use (64 atoms): 13 s on 4 vCPUs (Intel Xeon).", "r²SCAN+rVV10 single point, 93 runs: from 13 s (64 atoms, 50 k-points, light settings) to 4.0 min (64 atoms, 50 k-points, spin-polarised, light settings) on 16 vCPUs, summing to 1.7 h.", "r²SCAN+rVV10 relaxation, 3 runs (64 atoms, 50 k-points, spin-polarised): from 78 s (7 steps) to 3.4 min (5 steps) on 16 vCPUs (AMD EPYC), summing to 7.1 min.", "r²SCAN+rVV10 single point with band energies, 2 runs (64 atoms, 98 k-points, spin-polarised): 65 s (bands at 13 k-points) and 1.9 min (bands at 46 k-points) on 16 vCPUs.", "Together these used 30 vCPU-hours."]}}